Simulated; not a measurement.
{"formula": "RhAuBi6", "space_group": "R-3", "property": "Mössbauer parameters", "of": {"nucleus": "197Au"}, "method": {"name": "r²SCAN+rVV10", "program": "dft", "known_error": "Those of linear gold(I) were 11 to 38% too small, and those of square-planar gold(III) up to 1.9 mm/s off, most of all where the measured one is near zero."}, "notes": ["Spin–orbit coupling is left out, which can move the gradients at and beside Au and Bi. In our tests it moved some heavy elements' by next to nothing, and Bi's in Bi₂Se₃ by over half.", "The line was fitted to shifts from −1.47 to +2.45 mm/s, so one outside that range may be further off."], "values": {"sites": {"Au": {"isomer_shift_mm_per_s": null, "quadrupole_splitting_mm_per_s": 1.18, "Vzz_1e21_V_per_m2": 11.1, "asymmetry": 0, "Vzz_axis": "along c"}}}, "structure": {"cell": {"a": 6.779, "c": 16.875}, "sites": [["Rh", "3a", 0, 0, 0], ["Au", "3b", 0, 0, 0.5], ["Bi", "18f", 0.0333, 0.3073, 0.7549]], "relaxed_in": "r²SCAN+rVV10", "starting_structure": "a calculated one from the Alexandria database"}, "ground_state": {"method": "r²SCAN+rVV10", "program": "dft", "energy_above_hull_meV_per_atom": 81, "magnetic_order": "none"}, "notes_on_the_results": {"notes": ["The parameters are for atoms at rest. Velocities are for the γ ray of 77.3 keV. The splitting has the sign of eQVzz, for the ground level's tabulated quadrupole moment Q of +547 mb (Stone, IAEA, INDC(NDS)-0833, 2021).", "At Au the isomer shift comes out as +3.21 mm/s.", "By Löwdin's projections in the DFT code, Au's d orbitals hold 9.62 electrons, and dxy + dx²−y² − (dxz + dyz)/2 − dz² is −0.05, with z along the axis of Vzz. These counts move charge from anions to cations, so they compare only between sites with like neighbours, and to about 0.03 electron. A positive imbalance makes Vzz more positive, but uneven p orbitals, which aren't counted, often outweigh it.", "The isomer shift is against a source in Pt, from the density at the nucleus by a straight line that is fitted to the measured shifts of 12 sites. It misses those by nearly a fifth of their range, so the shift isn't given as a value."]}, "run_times": {"this_property": ["r²SCAN+rVV10 single point with electric field gradients (8 atoms, 12×12×12 k-mesh): 31 s on 16 vCPUs (Intel Xeon).", "r²SCAN+rVV10 single point with electric field gradients on a coarser k-mesh as a check (8 atoms, 10×10×10 k-mesh): 2.6 min on 4 vCPUs (Intel Xeon).", "r²SCAN+rVV10 single point (8 atoms, 432 k-points): 7 s on 16 vCPUs (AMD EPYC).", "Together these used 21 vCPU-minutes."]}}